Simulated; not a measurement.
{"series": "Guests making the same hops into vacancies of amorphous Ru₃₇Ta₃₇N₂₆, in which only the guest changes", "guest": "Mo", "host": "amorphous Ru₃₇Ta₃₇N₂₆", "what": "One Mo atom on a site of Ru or Ta, hopping into a vacancy of that site's element beside it. A real glass needn't diffuse by vacancies, which can close up, above all when it's warm.", "method": "Plane-wave PAW DFT in our DFT code, in neutral cells at the host's own lattice, with a Gaussian smearing of 0.1 eV and no vibrational terms. r²SCAN relaxed the atoms to about 0.025 eV/Å, and ran climbing-image elastic bands to 0.06, at the one k-point (¼, ¼, ¼) and without the program's default test that a top has only one unstable direction. Its energies are single points with a search for lower electronic states, on a shifted 2×2×2 mesh, with a smooth cutoff centred on 510 eV, and are extrapolated to no smearing. PBEsol and RPBE have the same structures, scaled to the host's volume in that functional, with no relaxation or search of their own, so a very low barrier can come out negative. They start from r²SCAN's state, or for a foreign guest from V to Ni afresh, with a moment on it.", "search": "The learned potential PET-MAD-S 1.6 tried 24 random vacancies, each with up to three of its nearest like atoms. 21 stayed open at both ends of a hop with a barrier, and each took its easiest such hop. r²SCAN ran 12 of them for the host's own atom, and these are among those that it confirmed. So they aren't a fair sample of all its sites, and probably favour that atom over a guest. A guest starts from that atom's band. The potential also relaxed three bowed paths for it, and r²SCAN ran the lowest that went another way, if that was about as low. Other neighbours' hops, and the vacancy's way back round the guest, weren't tried.", "definitions": "The substitution energy is that of exchanging a host atom for the guest, with both elements as reservoirs. It and the binding count from any lower state to which the host relaxed once its atom was put back (host_settled_by_eV). A vacancy's formation energy is against its own element too. The binding is positive where the guest makes the vacancy cheaper to form. The barrier is the path's top over its start. The activation over the host's own atom is the guest's barrier, less that atom's on the same hop and less the binding. An element's reference is its crystal, relaxed in each functional: body-centred cubic Mo; hexagonal close-packed Ru; body-centred cubic Ta. A rate is (kT/h) exp(−barrier/kT), with that prefactor assumed, for a guest that is already at the start. It ignores the hop back, and so is no rate of diffusion. Neighbours lie within 0.45 Å of the sum of the two covalent radii. Charges and volumes are Bader's, and are null where the program warned of unstable basins at or beside the guest, and for Be, whose charges proved erratic. Moments are Hirshfeld's, and in a host that is otherwise no magnet a small one on the cell alone may be an artefact. atoms_near lists those within 3.6 Å of the guest, by their x, y and z from it in Å. band is at the one k-point, and gives each image's distance of the guest from its start in Å, and its energy in eV. Of the other bands, an unfinished one was usually stopped as too high, so its top is no saddle, and one to no well ends under 0.05 eV below its top. band's_warnings are the program's own codes. estimated_change_at_a_relaxed_volume_eV comes from the pressures and the bulk modulus, and isn't included in any value.", "lab_check": "This sort of host hasn't been checked. In metallic glasses, changes between guests in the main method's mean activation over the host's own atom missed those in measured activation energies of diffusion by 105% of their size.", "known_errors": "Sites differ, and one guest's barriers in one host scatter by a median 60% of their mean. A missed path leaves a barrier too high. Twice as many bowed paths from another seed moved 48 barriers by a mean of 0.000 eV (0.0% of their mean size). Going from the one k-point to the mesh moved 1309 barriers of voids and vacancies by a mean of 0.05 eV (5% of their mean size), and a 3×3×3 mesh then moved 16 voids' barriers by a mean of 0.02 eV (1% of their mean size). VASP's r²SCAN, on the same structures, differed from 23 barriers by a mean of 0.005 eV (0.5% of their mean size). The test of a top's order left 13 voids' barriers unchanged, 12 of them in metallic glasses. Three more, in trial cells of nitrides, gave no comparison, as the repeat found a lower start. No larger cell was tried.", "the_host": {"cells": "3 periodic cells with no surface, chosen from four or five for a low energy and no strong Bragg peak, though so small a cell can be partly ordered or demixed. Learned potentials quenched them from the melt (NEP89, under 1 GPa, at about 40 and 100 K/ps), with springs to keep hot anions from pairing. The learned PET-MAD-S 1.6 annealed each briefly and kept whichever of 540 or more local disturbances, swaps of unlike atoms among them, lowered it, and r²SCAN relaxed it to about zero stress. Such a glass can still settle further, and a deposited film can be more porous, less pure or crystalline.", "atoms_in_a_cell": {"N": 28, "Ru": 40, "Ta": 40}, "in_r²SCAN_without_spin": {"density_g_cm3": 13.24, "one_cell's_rough_bulk_modulus_GPa": 230, "states_at_the_Fermi_level_per_eV_and_atom": 0.48, "mean_Bader_charges_e": {"N": -1.59, "Ru": -0.57, "Ta": 1.68}}}, "over_the_hops": {"on_Ru_sites": {"substitution_energy_eV": {"count": 2, "mean": {"r²SCAN": 0.49, "PBEsol": 0.38, "RPBE": 0.41}, "r²SCAN's_range": [0.49, 0.49], "r²SCAN's_standard_error": 0.0, "methods'_agreement_beyond_0.05_eV": {"on_each_member's_sign": {"agree": 2, "disagree": 0}, "on_each_pair's_order": {"agree": 0, "disagree": 0, "too_close_to_tell": 1}}}, "binding_to_the_vacancy_eV": {"count": 2, "mean": {"r²SCAN": 0.18, "PBEsol": 0.1, "RPBE": 0.12}, "r²SCAN's_range": [0.11, 0.25], "r²SCAN's_standard_error": 0.07, "methods'_agreement_beyond_0.05_eV": {"on_each_member's_sign": {"agree": 1, "disagree": 0, "too_close_to_tell": 1}, "on_each_pair's_order": {"agree": 1, "disagree": 0}}}, "barrier_eV": {"count": 2, "mean": {"r²SCAN": 1.04, "PBEsol": 0.87, "RPBE": 0.97}, "r²SCAN's_range": [0.43, 1.64], "r²SCAN's_standard_error": 0.6, "methods'_agreement_beyond_0.05_eV": {"on_each_member's_sign": {"agree": 2, "disagree": 0}, "on_each_pair's_order": {"agree": 1, "disagree": 0}}}, "activation_over_the_host's_own_atom_eV": {"count": 2, "mean": {"r²SCAN": -0.6, "PBEsol": -0.62, "RPBE": -0.51}, "r²SCAN's_range": [-0.65, -0.56], "r²SCAN's_standard_error": 0.05, "methods'_agreement_beyond_0.05_eV": {"on_each_member's_sign": {"agree": 2, "disagree": 0}, "on_each_pair's_order": {"agree": 1, "disagree": 0}}}}, "on_Ta_sites": {"substitution_energy_eV": {"count": 2, "mean": {"r²SCAN": 1.26, "PBEsol": 1.08, "RPBE": 1.12}, "r²SCAN's_range": [1.25, 1.27], "r²SCAN's_standard_error": 0.01, "methods'_agreement_beyond_0.05_eV": {"on_each_member's_sign": {"agree": 2, "disagree": 0}, "on_each_pair's_order": {"agree": 0, "disagree": 0, "too_close_to_tell": 1}}}, "binding_to_the_vacancy_eV": {"count": 2, "mean": {"r²SCAN": -0.04, "PBEsol": -0.18, "RPBE": -0.02}, "r²SCAN's_range": [-0.11, 0.03], "r²SCAN's_standard_error": 0.07, "methods'_agreement_beyond_0.05_eV": {"on_each_member's_sign": {"agree": 1, "disagree": 1}, "on_each_pair's_order": {"agree": 0, "disagree": 1}}}, "barrier_eV": {"count": 2, "mean": {"r²SCAN": 1.55, "PBEsol": 1.53, "RPBE": 1.55}, "r²SCAN's_range": [1.54, 1.57], "r²SCAN's_standard_error": 0.02, "methods'_agreement_beyond_0.05_eV": {"on_each_member's_sign": {"agree": 2, "disagree": 0}, "on_each_pair's_order": {"agree": 0, "disagree": 1}}}, "activation_over_the_host's_own_atom_eV": {"count": 2, "mean": {"r²SCAN": 0.09, "PBEsol": 0.15, "RPBE": 0.07}, "r²SCAN's_range": [0.04, 0.14], "r²SCAN's_standard_error": 0.05, "methods'_agreement_beyond_0.05_eV": {"on_each_member's_sign": {"agree": 1, "disagree": 0, "too_close_to_tell": 1}, "on_each_pair's_order": {"agree": 0, "disagree": 0, "too_close_to_tell": 1}}}}}, "hops": [{"hop": 1, "cell": 1, "between_sites_of": "Ru", "barrier_eV": {"r²SCAN": 0.43, "PBEsol": 0.31, "RPBE": 0.35}, "end_over_start_eV": {"r²SCAN": 0.27, "PBEsol": 0.0, "RPBE": 0.16}, "substitution_energy_eV": {"r²SCAN": 0.49, "PBEsol": 0.42, "RPBE": 0.42}, "binding_to_the_vacancy_eV": {"r²SCAN": 0.25, "PBEsol": 0.23, "RPBE": 0.17}, "activation_over_the_host's_own_atom_eV": {"r²SCAN": -0.65, "PBEsol": -0.66, "RPBE": -0.55}, "barrier_of_the_host's_own_atom_eV": {"r²SCAN": 0.83, "PBEsol": 0.74, "RPBE": 0.73}, "vacancy's_formation_energy_with_no_guest_eV": {"PBEsol": 1.61, "RPBE": 1.44}, "log10_of_the_hop's_rate_per_s": {"100 °C": {"r²SCAN": 7.1, "PBEsol": 8.6, "RPBE": 8.1, "spread": 1.5}, "400 °C": {"r²SCAN": 9.9, "PBEsol": 10.8, "RPBE": 10.5, "spread": 0.9}}, "in_r²SCAN": {"with_no_vacancy": {"distance_from_the_site_Å": 0.2, "neighbours": {"Ru": {"count": 8, "shortest_Å": 2.48, "mean_Å": 2.84}, "Ta": {"count": 5, "shortest_Å": 2.66, "mean_Å": 2.88}}, "charge_e": 0.3, "volume_Å³": 14.8, "moment_μB": 0.0}, "at_the_start": {"neighbours": {"Ru": {"count": 6, "shortest_Å": 2.58, "mean_Å": 2.84}, "Ta": {"count": 5, "shortest_Å": 2.65, "mean_Å": 2.88}}, "charge_e": 0.28, "volume_Å³": 16.1, "moment_μB": 0.0, "atoms_near": "Ru 0.03 -1.18 2.29; Ru -1.72 1.15 -1.54; Ta 2.30 1.32 0.02; Ta -2.37 -0.92 0.84; Ta 0.63 0.29 -2.65; Ru 1.00 1.35 2.17; Ru -0.52 -2.71 -0.01; Ru -1.66 0.94 2.44; Ta -0.87 2.96 0.45; Ta -1.79 -1.42 -2.27; Ru 0.68 2.74 -1.68; Ru 2.94 -0.98 -1.65"}, "at_the_top": {"neighbours": {"Ru": {"count": 5, "shortest_Å": 2.45, "mean_Å": 2.83}, "Ta": {"count": 7, "shortest_Å": 2.7, "mean_Å": 3.13}}, "charge_e": 0.28, "volume_Å³": 17.0, "moment_μB": 0.0, "atoms_near": "Ru -1.36 -2.03 0.07; Ru -0.86 -0.36 2.32; Ta 1.40 2.31 0.13; Ta -0.11 1.16 -2.49; Ru 2.23 -0.15 -1.62; Ta 0.49 -1.88 -2.31; Ru 0.21 2.18 2.26; Ta -3.10 -0.09 0.85; Ru -2.31 1.89 -1.34; Ta 2.29 -2.34 0.20; Ta -2.50 -0.64 -2.18; Ru 0.18 -2.79 2.13; Ta 2.26 -0.64 2.65; Ru 3.50 0.31 0.69"}, "moving_most_across_the_top": "the guest", "at_the_end": {"neighbours": {"Ru": {"count": 6, "shortest_Å": 2.5, "mean_Å": 2.84}, "Ta": {"count": 5, "shortest_Å": 2.67, "mean_Å": 2.84}}, "charge_e": 0.1, "volume_Å³": 16.5, "moment_μB": 0.0}, "jump_Å": 1.85, "neighbours_left_behind": 6, "other_atoms_that_moved_over_1_Å": [], "band": [[0.0, 0.0], [0.3, 0.13], [0.7, 0.26], [1.1, 0.38], [1.5, 0.23], [1.7, 0.12], [1.8, 0.23], [1.8, 0.28], [1.9, 0.21]], "band's_warnings": ["neb_end_point"], "moved_with_spin": false, "rise_in_the_cell's_pressure_from_start_to_top_GPa": -0.15, "estimated_change_at_a_relaxed_volume_eV": {"barrier": -0.01}}}, {"hop": 2, "cell": 1, "between_sites_of": "Ta", "doubts": ["Some of these results are doubtful; see the notes after them."], "barrier_eV": {"r²SCAN": 1.54, "PBEsol": 1.34, "RPBE": 1.68}, "end_over_start_eV": {"r²SCAN": 0.77, "PBEsol": 0.41, "RPBE": 0.81}, "substitution_energy_eV": {"r²SCAN": 1.25, "PBEsol": 1.06, "RPBE": 1.1}, "binding_to_the_vacancy_eV": {"r²SCAN": 0.03, "PBEsol": -0.27, "RPBE": 0.07}, "activation_over_the_host's_own_atom_eV": {"r²SCAN": 0.04, "PBEsol": 0.18, "RPBE": 0.04}, "barrier_of_the_host's_own_atom_eV": {"r²SCAN": 1.47, "PBEsol": 1.43, "RPBE": 1.57}, "vacancy's_formation_energy_with_no_guest_eV": {"r²SCAN": 2.0, "PBEsol": 2.26, "RPBE": 1.8}, "log10_of_the_hop's_rate_per_s": {"100 °C": {"r²SCAN": -7.9, "PBEsol": -5.3, "RPBE": -9.7, "spread": 4.4}, "400 °C": {"r²SCAN": 1.6, "PBEsol": 3.1, "RPBE": 0.6, "spread": 2.5}}, "in_r²SCAN": {"with_no_vacancy": {"distance_from_the_site_Å": 0.0, "neighbours": {"N": {"count": 3, "shortest_Å": 2.08, "mean_Å": 2.14}, "Ru": {"count": 5, "shortest_Å": 2.67, "mean_Å": 2.88}, "Ta": {"count": 7, "shortest_Å": 2.84, "mean_Å": 3.12}}, "charge_e": 0.98, "volume_Å³": 13.5, "moment_μB": 0.0}, "at_the_start": {"neighbours": {"N": {"count": 2, "shortest_Å": 1.98, "mean_Å": 2.05}, "Ru": {"count": 3, "shortest_Å": 2.4, "mean_Å": 2.53}, "Ta": {"count": 7, "shortest_Å": 3.01, "mean_Å": 3.25}}, "charge_e": 1.13, "volume_Å³": 14.3, "moment_μB": 0.0, "atoms_near": "N -1.91 0.47 -0.22; N -0.77 -1.97 0.21; Ru 0.61 2.04 1.10; Ru 0.74 1.46 -1.76; Ru 2.08 -0.91 -1.62; Ta -2.04 1.43 1.69; Ta 0.78 -2.90 -0.76; Ta 3.02 0.68 0.44; Ta -1.55 2.44 -1.19; Ta -2.41 -2.08 -1.00; N -1.64 -0.94 2.75; Ta -0.43 -2.75 2.16; Ta -0.07 0.07 3.53; N 1.54 -2.94 1.24; Ru 1.97 -1.39 2.63"}, "at_the_top": {"neighbours": {"N": {"count": 2, "shortest_Å": 2.07, "mean_Å": 2.18}, "Ru": {"count": 4, "shortest_Å": 2.33, "mean_Å": 2.65}, "Ta": {"count": 4, "shortest_Å": 3.0, "mean_Å": 3.3}}, "charge_e": 1.08, "volume_Å³": 15.5, "moment_μB": 0.0, "atoms_near": "N -1.48 1.00 1.05; N -0.75 -1.77 1.23; Ru 0.59 2.08 -0.87; Ru 2.28 -1.05 -0.47; Ru 0.38 1.90 1.85; Ta 0.70 -2.89 0.40; Ru 1.58 0.29 -2.57; N -2.87 -0.98 -1.21; Ta 2.83 0.66 1.63; Ta -2.45 -2.38 0.32; Ta -1.85 2.89 0.12; Ru 0.59 -2.32 -2.51"}, "moving_most_across_the_top": "the guest", "at_the_end": {"neighbours": {"N": {"count": 3, "shortest_Å": 2.1, "mean_Å": 2.28}, "Ru": {"count": 6, "shortest_Å": 2.38, "mean_Å": 2.85}, "Ta": {"count": 6, "shortest_Å": 2.95, "mean_Å": 3.24}}, "charge_e": 1.06, "volume_Å³": 13.7, "moment_μB": 0.0}, "jump_Å": 2.21, "neighbours_left_behind": 5, "other_atoms_that_moved_over_1_Å": ["N 1.2"], "band": [[0.0, 0.0], [0.1, 0.09], [0.2, 0.37], [0.5, 0.73], [0.7, 1.29], [1.2, 1.47], [1.6, 1.15], [1.8, 1.0], [2.0, 0.91], [2.1, 0.74], [2.2, 0.74]], "moved_with_spin": false, "rise_in_the_cell's_pressure_from_start_to_top_GPa": -1.52, "estimated_change_at_a_relaxed_volume_eV": {"barrier": -0.09}}, "notes_on_the_results": {"doubts": ["At the start, a host atom lies over 1 Å from its place in the hop of the host's own atom."]}}, {"hop": 3, "cell": 2, "between_sites_of": "Ta", "barrier_eV": {"r²SCAN": 1.57, "PBEsol": 1.72, "RPBE": 1.42}, "end_over_start_eV": {"r²SCAN": 0.3, "PBEsol": 0.28, "RPBE": 0.12}, "substitution_energy_eV": {"r²SCAN": 1.27, "PBEsol": 1.11, "RPBE": 1.14}, "binding_to_the_vacancy_eV": {"r²SCAN": -0.11, "PBEsol": -0.09, "RPBE": -0.1}, "activation_over_the_host's_own_atom_eV": {"r²SCAN": 0.14, "PBEsol": 0.13, "RPBE": 0.1}, "barrier_of_the_host's_own_atom_eV": {"r²SCAN": 1.54, "PBEsol": 1.68, "RPBE": 1.43}, "vacancy's_formation_energy_with_no_guest_eV": {"r²SCAN": 2.91, "PBEsol": 3.19, "RPBE": 2.65}, "log10_of_the_hop's_rate_per_s": {"100 °C": {"r²SCAN": -8.3, "PBEsol": -10.4, "RPBE": -6.3, "spread": 4.1}, "400 °C": {"r²SCAN": 1.4, "PBEsol": 0.2, "RPBE": 2.5, "spread": 2.3}}, "in_r²SCAN": {"with_no_vacancy": {"distance_from_the_site_Å": 0.0, "neighbours": {"N": {"count": 3, "shortest_Å": 2.02, "mean_Å": 2.08}, "Ru": {"count": 3, "shortest_Å": 2.52, "mean_Å": 2.66}, "Ta": {"count": 5, "shortest_Å": 2.96, "mean_Å": 3.09}}, "charge_e": 1.22, "volume_Å³": 14.2, "moment_μB": 0.0}, "at_the_start": {"neighbours": {"N": {"count": 3, "shortest_Å": 1.95, "mean_Å": 2.06}, "Ru": {"count": 3, "shortest_Å": 2.44, "mean_Å": 2.65}, "Ta": {"count": 4, "shortest_Å": 2.98, "mean_Å": 3.13}}, "charge_e": 1.33, "volume_Å³": 14.1, "moment_μB": 0.0, "atoms_near": "N -0.38 -1.83 0.56; N 0.54 1.78 0.97; N 2.00 -0.50 0.54; Ru 0.22 0.07 -2.43; Ru -2.21 0.36 -1.43; Ru -1.17 2.59 0.07; Ta 2.63 0.39 -1.33; Ta -2.39 -2.04 0.43; Ta -2.87 0.87 1.04; Ta 2.42 1.23 1.69; N -2.56 -0.89 2.19; Ru -1.79 -2.02 -2.20; Ru 1.09 2.61 -2.17"}, "at_the_top": {"neighbours": {"N": {"count": 2, "shortest_Å": 1.9, "mean_Å": 2.01}, "Ru": {"count": 4, "shortest_Å": 2.38, "mean_Å": 2.79}, "Ta": {"count": 4, "shortest_Å": 2.99, "mean_Å": 3.19}}, "charge_e": 1.28, "volume_Å³": 15.3, "moment_μB": 0.5, "cell's_moment_μB": 0.2, "moment's_size_in_each_method_μB": {"r²SCAN": 0.5, "PBEsol": 0.0, "RPBE": 0.0}, "atoms_near": "N -0.67 -1.04 1.45; N 1.85 0.46 0.91; Ru 0.03 1.09 -2.11; Ru -2.15 1.24 -0.71; Ru -1.95 -1.07 -1.75; Ta 2.39 1.57 -0.86; Ta -2.61 -1.22 0.93; Ta -0.01 -2.88 1.52; N 0.51 2.85 1.63; N 1.67 -2.88 0.49; Ru 2.27 -0.35 -2.49; Ta 3.10 -1.15 1.10"}, "moving_most_across_the_top": "the guest", "at_the_end": {"neighbours": {"N": {"count": 2, "shortest_Å": 1.96, "mean_Å": 2.12}, "Ru": {"count": 7, "shortest_Å": 2.59, "mean_Å": 2.82}, "Ta": {"count": 5, "shortest_Å": 2.86, "mean_Å": 3.3}}, "charge_e": 1.1, "volume_Å³": 14.0, "moment_μB": 0.0}, "jump_Å": 2.74, "neighbours_left_behind": 6, "other_atoms_that_moved_over_1_Å": [], "band": [[0.0, 0.0], [0.1, 0.14], [0.4, 0.9], [1.1, 1.55], [1.6, 1.34], [2.2, 0.83], [2.5, 0.61], [2.7, 0.53], [2.7, 0.39]], "moved_with_spin": false, "rise_in_the_cell's_pressure_from_start_to_top_GPa": 1.17, "estimated_change_at_a_relaxed_volume_eV": {"barrier": 0.04}}}, {"hop": 4, "cell": 3, "between_sites_of": "Ru", "barrier_eV": {"r²SCAN": 1.64, "PBEsol": 1.42, "RPBE": 1.59}, "end_over_start_eV": {"r²SCAN": 1.43, "PBEsol": 1.15, "RPBE": 1.24}, "substitution_energy_eV": {"r²SCAN": 0.49, "PBEsol": 0.34, "RPBE": 0.4}, "binding_to_the_vacancy_eV": {"r²SCAN": 0.11, "PBEsol": -0.04, "RPBE": 0.07}, "activation_over_the_host's_own_atom_eV": {"r²SCAN": -0.56, "PBEsol": -0.58, "RPBE": -0.47}, "barrier_of_the_host's_own_atom_eV": {"r²SCAN": 2.09, "PBEsol": 2.05, "RPBE": 1.98}, "vacancy's_formation_energy_with_no_guest_eV": {"r²SCAN": 0.49, "PBEsol": 0.74, "RPBE": 0.46}, "log10_of_the_hop's_rate_per_s": {"100 °C": {"r²SCAN": -9.3, "PBEsol": -6.3, "RPBE": -8.5, "spread": 3.0}, "400 °C": {"r²SCAN": 0.9, "PBEsol": 2.5, "RPBE": 1.3, "spread": 1.6}}, "in_r²SCAN": {"with_no_vacancy": {"distance_from_the_site_Å": 0.3, "neighbours": {"N": {"count": 2, "shortest_Å": 2.07, "mean_Å": 2.19}, "Ru": {"count": 5, "shortest_Å": 2.79, "mean_Å": 2.99}, "Ta": {"count": 8, "shortest_Å": 2.72, "mean_Å": 3.06}}, "charge_e": 0.45, "volume_Å³": 15.6, "moment_μB": 0.0}, "at_the_start": {"neighbours": {"N": {"count": 2, "shortest_Å": 2.04, "mean_Å": 2.08}, "Ru": {"count": 4, "shortest_Å": 2.81, "mean_Å": 2.9}, "Ta": {"count": 7, "shortest_Å": 2.62, "mean_Å": 3.0}}, "charge_e": 0.49, "volume_Å³": 15.3, "moment_μB": 0.0}, "at_the_top": {"neighbours": {"N": {"count": 3, "shortest_Å": 2.13, "mean_Å": 2.19}, "Ru": {"count": 2, "shortest_Å": 2.98, "mean_Å": 3.17}, "Ta": {"count": 9, "shortest_Å": 2.67, "mean_Å": 3.1}}, "charge_e": 0.62, "volume_Å³": 15.4, "moment_μB": 0.0, "atoms_near": "N 0.62 -1.15 1.68; N -1.74 -1.23 -0.46; N 1.55 -0.66 -1.48; Ta -0.45 -1.55 -2.13; Ta 0.79 1.16 -2.35; Ta 1.27 0.87 2.37; Ta -0.91 2.72 -0.37; Ta -0.65 -2.76 0.70; Ta -1.26 -0.67 2.60; Ru 1.98 2.23 0.05; N -1.21 1.68 -2.29; Ru -1.47 1.91 2.33"}, "moving_most_across_the_top": "the guest", "at_the_end": {"neighbours": {"N": {"count": 2, "shortest_Å": 2.05, "mean_Å": 2.06}, "Ru": {"count": 1, "shortest_Å": 2.54, "mean_Å": 2.54}, "Ta": {"count": 9, "shortest_Å": 2.77, "mean_Å": 3.01}}, "charge_e": 0.31, "volume_Å³": 17.3, "moment_μB": 0.0}, "jump_Å": 3.08, "neighbours_left_behind": 9, "other_atoms_that_moved_over_1_Å": [], "band": [[0.0, 0.0], [0.4, 0.43], [1.1, 1.15], [1.6, 1.17], [1.9, 1.33], [2.2, 1.58], [2.6, 1.4], [3.0, 1.36], [3.1, 1.24]], "moved_with_spin": false, "rise_in_the_cell's_pressure_from_start_to_top_GPa": -0.31, "estimated_change_at_a_relaxed_volume_eV": {"barrier": -0.01}}}], "run_times": ["r²SCAN relaxations and elastic bands in our DFT code, for a hop into a vacancy, 8 runs (107 atoms): 36 to 84 s each on one H200.", "searches for lower electronic states, and single points in r²SCAN, PBEsol and RPBE, in our DFT code, 14 runs (107 to 108 atoms): 45 to 153 s each on one H200.", "a search for paths on the learned potential PET-MAD-S 1.6, 4 runs (107 atoms): 481 to 809 s each on 4 vCPUs (AMD EPYC, Intel Xeon).", "r²SCAN relaxations in our DFT code, of a guest on the host's site, 4 runs (108 atoms): 201 to 337 s each on 8 vCPUs (AMD EPYC).", "r²SCAN relaxation of an element's crystal in our DFT code, 3 runs (1 to 2 atoms): 9 to 12 s each on 8 vCPUs (AMD EPYC).", "PBEsol relaxation of an element's crystal in our DFT code, 3 runs (1 to 2 atoms): 7 to 9 s each on 8 vCPUs (AMD EPYC).", "RPBE relaxation of an element's crystal in our DFT code, 3 runs (1 to 2 atoms): 6 to 9 s each on 8 vCPUs (AMD EPYC).", "searches for lower electronic states, and single points in r²SCAN, PBEsol and RPBE, in our DFT code (108 atoms): 48 s on one H100."]}